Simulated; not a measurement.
{"formula": "Mg3Al2Si3O12", "space_group": "Ia-3d", "property": "the gap and the moments in a hybrid functional", "method": {"name": "a hybrid functional, starting from the crystal as relaxed in r²SCAN", "program": "dft", "settings": {"hybrid": "r2SCANh"}, "run_in": "r²SCANh", "as_run": ["The DFT code calculated the crystal as relaxed in r²SCAN, with no atom moved, in r²SCANh, which has 10% exact exchange at every range, with the rest of exchange and correlation from r²SCAN."], "in_general": "Bands and any moments are made self-consistent in the hybrid from the ground state's magnetic order, with atoms held and without spin–orbit coupling. The less a crystal screens, the more exact exchange it needs. In our tests against 125 nonmagnetic solids' measured gaps, HSE06 was mostly nearer where PBE0 gave under 5 eV, which averaged 0.5 too wide. PBE0 was nearer above. Beyond 6.5 eV both fell short. The DFT code gives the levels and the moments, and our own scripts find the band edges among them."}, "notes": ["The DFT code calculated the crystal as relaxed in r²SCAN, with no atom moved, in r²SCANh, which has 10% exact exchange at every range, with the rest of exchange and correlation from r²SCAN."], "values": {"band_gap_by_r²SCANh_in_eV": 6.95}, "structure": {"cell": {"a": 11.449}, "sites": [["Mg", "24c", 0.125, 0, 0.25], ["Al", "16a", 0, 0, 0], ["Si", "24d", 0.375, 0, 0.25], ["O", "96h", 0.033, 0.5506, 0.3467]], "relaxed_in": "r²SCAN", "starting_structure": "a measured one from the Crystallography Open Database"}, "notes_on_the_results": {"notes": ["Band gap (r²SCANh): 6.95 eV, indirect, from H to Γ. The least direct gap is 7.00 eV, at Γ. r²SCAN's own gap is 6.04 eV, and its least direct gap is 6.09 eV."]}, "run_times": {"this_calculation": ["r²SCANh single point with band energies (80 atoms, 2×2×2 k-mesh, bands at 1 k-point): 32 s on 32 vCPUs (Intel Xeon)."]}}